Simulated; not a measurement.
{"material": "amorphous Ta₀.₇Mg₀.₃O₂.₀₅ on monolayer WSe₂", "family": "amorphous insulators on monolayer channels", "design": {"channel": "WSe2", "host": "Ta", "guest": "Mg", "share": 0.3, "nitrogen": 0}, "what": "one cell of amorphous Ta₀.₇Mg₀.₃O₂.₀₅", "formula": "Mg10Ta24O70", "method": "Quenched from the melt with the learned potential PET-MAD, which also gave the vibrations, and relaxed with its cell in r²SCAN (our DFT code). The gap with vibrations is from one snapshot, so its difference from the gap at rest is noisy. A gap is at Γ. It passes over one filled level for every 20 anions, and up to as many empty ones that are spread over fewer than ten atoms. The optical permittivity is from r²SCAN in VASP.", "check_against_measurements": {"summary": "This method failed its check, against 20 barriers for holes by photoemission on MoS₂ and WS₂ of one or more layers. A change of insulator was 1.31 eV off (root mean square), where 0.5 was allowed and predicting no change gives 1.28. The values were 1.0 eV off, and the worst, one each of TiO₂ and ZnO, 2.5 eV. Three changes of channel on silica were 0.95 eV off, against 0.57. Six conduction edges by internal photoemission were from 0.4 eV too low to 1.4 eV too high. These figures are from before hydrogen was tethered to the anions in the melt. The channel's gap, which the barrier for electrons subtracts, is unchecked, as are the density, the permittivity and the bonds.", "properties": {}}, "caveats": ["By our own rule, a cell is partly crystallised if its cations' strongest Bragg peak is over half a perfect crystal's. Glassy ones have 0.15 to 0.4 of it, and some lie between.", "The hybrid's gaps of these glasses can miss those of real films by about 2 eV either way. Silica's is 9.9 eV against a measured 8.9 (Afanas'ev and Stesmans, 2000)."], "quench_ps": 13.8, "partly_crystallised": false, "density_g_cm3": 5.911, "optical_permittivity_zz": 3.348, "gap_ev": {"r2scan": 4.123, "hse06": 5.204, "dielectric_dependent_pbe0": 6.43, "dielectric_dependent_pbe0_with_vibrations": 6.102}, "cations": {"Mg": {"anions_around": 4.8, "median_bond_angstrom": 2.033}, "Ta": {"anions_around": 5.458, "median_bond_angstrom": 1.954}}, "largest_force_left_ev_angstrom": 0.05, "structure_from_learned_potential": {"lattice_angstrom": [[11.697, 0.0, 0.0], [0.0, 11.697, 0.0], [0.0, 0.0, 11.697]], "sites_fractional": [["O", 0.3228, 0.4632, 0.6432], ["O", 0.999, 0.3561, 0.3287], ["O", 0.8758, 0.9847, 0.5223], ["O", 0.3565, 0.1751, 0.2261], ["O", 0.3566, 0.9694, 0.6662], ["O", 0.8289, 0.8924, 0.3202], ["O", 0.2406, 0.9176, 0.1147], ["O", 0.9372, 0.7036, 0.9952], ["Ta", 0.8654, 0.143, 0.5128], ["O", 0.9625, 0.476, 0.1235], ["Ta", 0.1906, 0.247, 0.9193], ["O", 0.5356, 0.5791, 0.711], ["O", 0.6022, 0.1189, 0.2265], ["Ta", 0.1102, 0.0029, 0.1014], ["Ta", 0.9648, 0.1431, 0.7603], ["O", 0.4381, 0.0397, 0.99], ["Mg", 0.6541, 0.6329, 0.5933], ["O", 0.4595, 0.8781, 0.5036], ["O", 0.704, 0.619, 0.0681], ["O", 0.2173, 0.7029, 0.1815], ["Mg", 0.9954, 0.5152, 0.2818], ["Ta", 0.9757, 0.9276, 0.3928], ["Ta", 0.555, 0.6896, 0.1074], ["O", 0.319, 0.2786, 0.0073], ["O", 0.8932, 0.2258, 0.1458], ["O", 0.2949, 0.4526, 0.1757], ["Ta", 0.7811, 0.7389, 0.3283], ["O", 0.4492, 0.4013, 0.8651], ["O", 0.5491, 0.3206, 0.6362], ["O", 0.0409, 0.9504, 0.2485], ["Mg", 0.2348, 0.2887, 0.1691], ["O", 0.6557, 0.3298, 0.302], ["O", 0.8419, 0.4671, 0.9471], ["O", 0.9478, 0.0037, 0.8276], ["Ta", 0.9858, 0.2122, 0.2802], ["O", 0.1146, 0.3178, 0.0394], ["Mg", 0.657, 0.7448, 0.8139], ["O", 0.9723, 0.7523, 0.4116], ["O", 0.3296, 0.2433, 0.59], ["Mg", 0.7421, 0.2052, 0.2187], ["O", 0.3088, 0.8415, 0.8821], ["O", 0.9967, 0.9216, 0.0302], ["O", 0.2196, 0.2789, 0.3612], ["Ta", 0.6118, 0.3453, 0.4562], ["Ta", 0.2789, 0.3594, 0.4824], ["Mg", 0.9499, 0.3373, 0.0249], ["Mg", 0.4597, 0.1976, 0.94], ["O", 0.7221, 0.239, 0.5248], ["O", 0.0143, 0.1021, 0.4102], ["O", 0.8691, 0.6299, 0.239], ["Ta", 0.3196, 0.817, 0.2257], ["O", 0.9632, 0.2498, 0.8732], ["Ta", 0.5297, 0.9222, 0.6482], ["Ta", 0.2978, 0.8984, 0.5001], ["O", 0.7964, 0.8223, 0.8471], ["O", 0.7567, 0.6017, 0.7407], ["O", 0.1713, 0.3535, 0.7969], ["O", 0.7463, 0.6921, 0.4685], ["O", 0.4216, 0.6731, 0.251], ["O", 0.6232, 0.7952, 0.6507], ["O", 0.6455, 0.7362, 0.2457], ["O", 0.9826, 0.4778, 0.7347], ["Ta", 0.4637, 0.4424, 0.7169], ["Mg", 0.2103, 0.7612, 0.7704], ["O", 0.754, 0.3472, 0.737], ["O", 0.1162, 0.8859, 0.4682], ["O", 0.5263, 0.9154, 0.809], ["O", 0.3089, 0.9461, 0.3302], ["O", 0.4773, 0.5669, 0.0625], ["Mg", 0.2494, 0.1093, 0.3419], ["Ta", 0.2893, 0.5746, 0.2752], ["O", 0.333, 0.1698, 0.8142], ["O", 0.3353, 0.4971, 0.4106], ["O", 0.1221, 0.1469, 0.2027], ["O", 0.518, 0.3043, 0.0957], ["O", 0.1453, 0.0964, 0.9723], ["O", 0.5942, 0.0679, 0.6283], ["Ta", 0.1229, 0.7084, 0.4699], ["O", 0.9715, 0.217, 0.6028], ["O", 0.4636, 0.2997, 0.4034], ["Ta", 0.4398, 0.8915, 0.9484], ["O", 0.8068, 0.1255, 0.6944], ["Ta", 0.6597, 0.2051, 0.7046], ["O", 0.274, 0.7495, 0.3909], ["O", 0.1278, 0.1192, 0.7283], ["O", 0.4455, 0.831, 0.1161], ["O", 0.048, 0.7904, 0.7902], ["O", 0.237, 0.781, 0.5986], ["Ta", 0.862, 0.5909, 0.0705], ["Ta", 0.1487, 0.4868, 0.6994], ["Ta", 0.9431, 0.845, 0.8887], ["Ta", 0.5019, 0.2358, 0.2367], ["O", 0.1429, 0.3974, 0.5487], ["Mg", 0.4119, 0.4228, 0.0315], ["O", 0.6, 0.1897, 0.8434], ["O", 0.209, 0.5956, 0.7897], ["O", 0.6259, 0.4921, 0.4954], ["O", 0.1316, 0.5864, 0.3502], ["O", 0.5672, 0.7658, 0.9611], ["Ta", 0.8339, 0.4743, 0.7863], ["O", 0.8348, 0.176, 0.3516], ["Ta", 0.279, 0.1169, 0.6732], ["O", 0.2508, 0.0572, 0.5074], ["O", 0.0921, 0.6094, 0.586]]}, "structure_after_r2scan": {"lattice_angstrom": [[11.828, 0.156, 0.05], [0.156, 11.676, -0.063], [0.05, -0.063, 11.608]], "sites_fractional": [["O", 0.3177, 0.4668, 0.6459], ["O", 0.0052, 0.3586, 0.3241], ["O", 0.8747, 0.9892, 0.5233], ["O", 0.3617, 0.1688, 0.2251], ["O", 0.3558, 0.9701, 0.6664], ["O", 0.8269, 0.891, 0.3264], ["O", 0.239, 0.9135, 0.115], ["O", 0.9439, 0.7059, 0.9879], ["Ta", 0.8633, 0.1477, 0.5146], ["O", 0.9698, 0.4795, 0.1195], ["Ta", 0.1948, 0.2448, 0.9189], ["O", 0.5282, 0.593, 0.7044], ["O", 0.6084, 0.1135, 0.2285], ["Ta", 0.1094, 0.0014, 0.1001], ["Ta", 0.9617, 0.1483, 0.7608], ["O", 0.4397, 0.0275, 0.9849], ["Mg", 0.6538, 0.6332, 0.5893], ["O", 0.4564, 0.8766, 0.5009], ["O", 0.7151, 0.6288, 0.0703], ["O", 0.2206, 0.6995, 0.1824], ["Mg", 0.0023, 0.5185, 0.279], ["Ta", 0.9738, 0.929, 0.393], ["Ta", 0.5619, 0.685, 0.1129], ["O", 0.3216, 0.2788, 0.0062], ["O", 0.896, 0.2253, 0.1449], ["O", 0.3014, 0.4508, 0.1766], ["Ta", 0.7844, 0.7364, 0.3311], ["O", 0.445, 0.4219, 0.8649], ["O", 0.544, 0.3266, 0.6378], ["O", 0.0325, 0.9539, 0.2454], ["Mg", 0.2389, 0.287, 0.1697], ["O", 0.6502, 0.3286, 0.2989], ["O", 0.8432, 0.4718, 0.9456], ["O", 0.9444, 0.009, 0.8264], ["Ta", 0.9876, 0.2136, 0.2797], ["O", 0.1171, 0.3139, 0.0422], ["Mg", 0.6561, 0.7529, 0.8085], ["O", 0.9749, 0.7541, 0.4122], ["O", 0.3297, 0.2417, 0.5911], ["Mg", 0.7447, 0.2037, 0.2181], ["O", 0.3069, 0.8316, 0.8826], ["O", 0.9982, 0.9231, 0.0254], ["O", 0.225, 0.2797, 0.3596], ["Ta", 0.6063, 0.3461, 0.4549], ["Ta", 0.2796, 0.3585, 0.4838], ["Mg", 0.9533, 0.3386, 0.0262], ["Mg", 0.459, 0.1863, 0.9456], ["O", 0.7155, 0.2399, 0.5249], ["O", 0.0112, 0.1039, 0.4111], ["O", 0.8768, 0.635, 0.2362], ["Ta", 0.3189, 0.8135, 0.2263], ["O", 0.9531, 0.2557, 0.874], ["Ta", 0.5309, 0.9219, 0.6419], ["Ta", 0.2952, 0.8982, 0.5022], ["O", 0.794, 0.8268, 0.8476], ["O", 0.7507, 0.6021, 0.7406], ["O", 0.1673, 0.3544, 0.8009], ["O", 0.7592, 0.676, 0.4685], ["O", 0.4225, 0.6714, 0.2554], ["O", 0.634, 0.8018, 0.6355], ["O", 0.6466, 0.7333, 0.2538], ["O", 0.9777, 0.4773, 0.7296], ["Ta", 0.4606, 0.4559, 0.7154], ["Mg", 0.2051, 0.7589, 0.7715], ["O", 0.7465, 0.3501, 0.7394], ["O", 0.1149, 0.888, 0.4664], ["O", 0.5238, 0.893, 0.8024], ["O", 0.3065, 0.9441, 0.3315], ["O", 0.5003, 0.5519, 0.0796], ["Mg", 0.2512, 0.1086, 0.3405], ["Ta", 0.2939, 0.5731, 0.2783], ["O", 0.3334, 0.168, 0.8156], ["O", 0.3378, 0.4951, 0.414], ["O", 0.1257, 0.1442, 0.2056], ["O", 0.5179, 0.2927, 0.0925], ["O", 0.148, 0.0956, 0.9736], ["O", 0.5904, 0.0694, 0.6318], ["Ta", 0.1232, 0.7101, 0.4716], ["O", 0.9685, 0.2212, 0.6037], ["O", 0.4621, 0.2944, 0.4045], ["Ta", 0.4377, 0.878, 0.9459], ["O", 0.8043, 0.1316, 0.6943], ["Ta", 0.6551, 0.2093, 0.705], ["O", 0.2733, 0.7482, 0.3924], ["O", 0.1275, 0.1272, 0.735], ["O", 0.4444, 0.8233, 0.1155], ["O", 0.0442, 0.7959, 0.7821], ["O", 0.2339, 0.7833, 0.6005], ["Ta", 0.8704, 0.5956, 0.0652], ["Ta", 0.1429, 0.4864, 0.7018], ["Ta", 0.9402, 0.849, 0.8842], ["Ta", 0.5044, 0.2295, 0.2369], ["O", 0.1427, 0.3952, 0.5498], ["Mg", 0.4173, 0.421, 0.0335], ["O", 0.5949, 0.1932, 0.8446], ["O", 0.1962, 0.5952, 0.796], ["O", 0.6155, 0.4941, 0.4927], ["O", 0.1365, 0.586, 0.3508], ["O", 0.5655, 0.7541, 0.9606], ["Ta", 0.8304, 0.4744, 0.7842], ["O", 0.8367, 0.1871, 0.353], ["Ta", 0.2765, 0.1179, 0.674], ["O", 0.2447, 0.0578, 0.5095], ["O", 0.0941, 0.6115, 0.5873]]}, "run_times": ["r²SCAN and HSE06 on the channel in our DFT code, 2 runs (3 to 12 atoms): 24 to 45 s each on 16 vCPUs (AMD EPYC, Intel Xeon).", "melt, quench and vibrations of the glass with PET-MAD, 6 runs (104 atoms): 2,149 to 2,491 s each on 4 vCPUs (AMD EPYC).", "r²SCAN relaxation of the glass in our DFT code, 6 runs (104 atoms): 191 to 600 s each on 16 vCPUs (AMD EPYC, Intel Xeon).", "levels of the glass in our DFT code, once with HSE06 and twice with dielectric-dependent PBE0, 6 runs (104 atoms): 211 to 455 s each on 16 vCPUs (AMD EPYC, Intel Xeon).", "melt and quench of the film with PET-MAD, 16 runs (134 atoms): 938 to 2,247 s each on 4 vCPUs (AMD EPYC, Intel Xeon).", "relaxation of the sheet on the film with PET-MAD and D3, 16 runs (170 atoms): 313 to 1,190 s each on 4 vCPUs (AMD EPYC, Intel Xeon).", "r²SCAN+rVV10 relaxation of the stack in our DFT code, 16 runs (170 atoms): 83 to 154 s each on 16 vCPUs (AMD EPYC)."]}